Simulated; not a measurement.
{"formula": "Mg4VRh5", "space_group": "P4/mmm", "property": "plasma frequency and Fermi velocity", "method": {"name": "r²SCAN", "program": "The DFT code and BoltzTraP2 26.3.1", "known_error": "In our tests on 28 metals, its plasma frequencies missed the measured ones by 13% in the median and were mostly too high, most of all in the magnets Fe and FeSn, at 1.7 and 2.6 times the measured."}, "notes": ["BoltzTraP2 interpolated the bands from 366 irreducible k-points. The sums over the Fermi surface are at 300 K, without spin–orbit coupling. The plasma frequency is Drude's, unscreened. All electrons are taken to have one mean free path λ, which isn't calculated. Correlations that make electrons heavier are left out.", "These are the figures of the magnetic order that is given, and can change much with that order.", "The remaining notes are on the crystal's structure and ground state.", "r²SCAN can give a metal moments that are too large, or that the real one lacks, and can choose the wrong order."], "caution": "The crystal's structure or ground state is in some doubt; see the notes after the results.", "values": {"plasma_frequency_eV": 4.15, "rms_fermi_velocity_1e5_m_per_s": 4.33, "resistivity_times_mean_free_path_1e-16_ohm_m2": 13.8, "lowest_plasma_frequency_eV": 2.97, "highest_plasma_frequency_eV": 4.63, "resistivity_times_mean_free_path_along_best_axis_1e-16_ohm_m2": 11.3, "resistivity_times_mean_free_path_along_worst_axis_1e-16_ohm_m2": 25.1, "spin_polarisation_of_current_percent": -10}, "structure": {"cell": {"a": 3.06, "c": 15.469}, "sites": [["Mg", "2g", 0, 0, 0.2016], ["Mg", "2g", 0, 0, 0.3999], ["V", "1a", 0, 0, 0], ["Rh", "1d", 0.5, 0.5, 0.5], ["Rh", "2h", 0.5, 0.5, 0.0911], ["Rh", "2h", 0.5, 0.5, 0.2987]], "relaxed_in": "r²SCAN", "starting_structure": "a calculated one from the Alexandria database"}, "ground_state": {"method": "r²SCAN", "program": "dft", "energy_above_hull_meV_per_atom": 43, "magnetic_order": "ferromagnetic", "kind_of_order_is_decided_in_this_method": false}, "notes_on_the_results": {"notes": ["The plasma frequency is 4.63 eV in the ab plane and 2.97 along c, with a root mean square of 4.15.", "The resistivity times λ is 11.3 × 10⁻¹⁶ Ω m² in the ab plane and 25.1 along c, with a harmonic mean of 13.8.", "The mean plasma frequency is 2.78 eV for the majority spin and 3.08 eV for the minority spin, which add in squares. In these sums the two spins have 0.30 and 0.20 states per eV and atom, with root-mean-square velocities of 3.76 and 5.06 × 10⁵ m/s. With one relaxation time, the current's spin polarisation is 10%, in favour of the minority spin.", "The remaining notes are on the crystal's structure and ground state.", "The magnetic order is undecided, since the lowest states are too close to rank with confidence."]}, "run_times": {"this_property": ["r²SCAN single point with band energies, 5 runs (10 atoms, 576 k-points, spin-polarised): from 15 s (bands at 63 k-points) to 30 s (bands at 366 k-points) on 16 vCPUs (AMD EPYC), summing to 2.1 min.", "BoltzTraP2, band interpolation and Boltzmann transport, 3 runs (10 atoms, 22 bands): from 8 s (63 irreducible k-points) to 12 s (366 irreducible k-points) on 4 vCPUs (Intel Xeon), summing to 29 s.", "Together these used 35 vCPU-minutes."]}}